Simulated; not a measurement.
{"formula": "CoPt3", "space_group": "Pm-3m", "property": "relaxed structure and ground state", "method": {"name": "PBE+D3", "program": "dft", "in_general": "The crystal is relaxed with density functional theory in a plane-wave PAW code, using PBE+D3, with spin. That is PBE, a GGA functional, with the D3(BJ) correction for dispersion forces. DFT starts from a learned potential's guess (PET-MAD or PET-OMat) where that lies near the starting structure, and from the starting structure too where the guess goes far. A few collinear magnetic orders are tried wherever a moment survives, and the relaxation keeps the starting symmetry unless such an order lowers it. All this is at 0 K, for perfectly ordered crystals, without zero-point energy, spin–orbit coupling or a Hubbard U."}, "caution": "Some of these results are doubtful; see the notes after them.", "structure": {"cell": {"a": 3.843}, "sites": [["Co", "1a", 0, 0, 0], ["Pt", "3c", 0, 0.5, 0.5]], "relaxed_in": "PBE+D3", "starting_structure": "a measured one from the Crystallography Open Database", "before_relaxation": {"space_group": "Pm-3m", "cell": {"a": 3.831}, "sites": [["Co", "1a", 0, 0, 0], ["Pt", "3c", 0, 0.5, 0.5]]}}, "values": {"volume_Å3_per_atom": 14.19, "density_g_per_cm3": 18.84, "formation_energy_eV_per_atom": -0.048, "band_gap_eV": 0.0, "magnetic_order": "ferromagnetic", "net_spin_moment_μB_per_formula_unit": 2.82, "largest_atomic_spin_moment_μB": 1.95}, "measured": ["Measured at an unlisted temperature: a = 3.831 Å (Geisler and Martin, Journal of Applied Physics 23, 375, 1952; COD 1524398). The relaxed volume is 0.9% larger."], "notes_on_the_results": {"notes": ["Relaxed CoPt₃: space group Pm-3m, 4 atoms in the primitive cell, 14.19 Å³ per atom, 18.84 g/cm³", "Neighbours: Co has 12 Pt at 2.72 Å [cuboctahedron]. Pt has 4 Co at 2.72 Å and 8 Pt at 2.72 Å [cuboctahedron]. The shortest Co–Co distance is 3.84 Å.", "Formation energy: −0.048 eV per atom, from ferromagnetic hcp Co (space group P6_3/mmc) and fcc Pt (space group Fm-3m).", "Magnetism: undecided, since the lowest states are too close to rank with confidence. One has opposed spins and no net moment, and the results here are for another, which is ferromagnetic, with a net moment of 2.82 μB per formula unit (μ₀M = 0.579 T). The moments within atomic spheres, whose radii are about 0.4 of each atom's shortest bond and so grow with it, are Co 1.95, Pt 0.32 μB.", "This is the lowest state found from six collinear starts. On the structure relaxed from parallel spins, rougher runs with fewer k-points give the states these energies in meV per Co, by the share of Co–Co pairs that are opposed: parallel, 0; 1/3 at 3.84 Å and 2/3 at 5.43 Å, +2.5; 1/3 at 3.84 Å and half at 5.43 Å, +35; all at 3.84 Å and none at 5.43 Å, +36. With each relaxed and with the full k-points, the best other state lies 0.8 meV per Co higher. The list leaves out further states, from +51 up.", "Band gap (PBE+D3): none, so it is a metal. The density of states at the Fermi level, averaged over about 0.1 eV, is 1.39 per eV per atom. Its spin polarisation is 35%, in favour of the minority spin."]}, "run_times": {"this_calculation": ["PBE+D3 single point, 10 runs: from 5 s (4 atoms, 9×9×9 k-mesh, light settings) to 33 s (16 atoms, 216 k-points, spin-polarised, light settings) on 4 vCPUs (Intel Xeon), summing to 2.0 min.", "PBE+D3 relaxation, 3 runs (spin-polarised): from 11 s (4 atoms, 686 k-points, 5 steps) to 18 s (8 atoms, 384 k-points, 4 steps) on 4 vCPUs (Intel Xeon), summing to 47 s.", "PBE+D3 single point with band energies (4 atoms, 3,456 k-points, bands at 140 k-points, spin-polarised): 9 s on 4 vCPUs (Intel Xeon).", "s-dftd3, D3 dispersion energies at several volumes (4 atoms): 1 s on 4 vCPUs (AMD EPYC).", "Together these used 12 vCPU-minutes."]}}